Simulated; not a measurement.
{"formula": "MnSnVF6", "space_group": "P-31c", "property": "surface energy and band edges", "of": {"face": "(1 0 -1 2)", "termination": "2 F, with 2 F at 0.30 Å and MnV at 0.69 Å beneath it as cut"}, "method": {"name": "r²SCAN+U (U = 1.7 eV on Mn and 1 eV on V) on a slab, with HSE06 for the band edges that are marked so", "program": "dft", "known_error": "Magnets with a gap are untested, and on ten faces of other crystals ionisation energies were on average 0.8 eV too low in r²SCAN and 0.4 eV off in HSE06, and up to 1.7 and 1.1 too low. No slab in those tests had a U."}, "notes": ["The slab was started in the crystal's magnetic order, and no other was tried at the face.", "The band edges are the crystal's own, and leave out the face's states in the gap.", "The moments are sizes, for each element's outermost atoms, however deep those lie. Each is within a sphere whose radius is about 0.4 of its atom's shortest bond, so a change in that bond at the face changes the value by that alone.", "The cut breaks 5.2 Sn–F (2.41 Å), 2.6 Mn–F (2.12 Å) and 2.6 V–F (2.09 Å) bonds per nm², for the two new faces together.", "With a U, the d or f electrons at a face may have several states, and no other was sought.", "The slab is bare and stoichiometric. A learned potential (PET-OMat) chose its cut and starting positions, from which r²SCAN+U relaxed it, with its middle held. A reconstruction may have been missed.", "The values leave out spin–orbit coupling.", "The remaining notes are on the crystal's structure and ground state.", "In our tests on five chlorides and bromides, the gap in r²SCAN with a U was up to 1.5 eV too narrow. We have tested no fluoride, whose gap may be several eV too narrow.", "r²SCAN+U can choose the wrong magnetic order, or give one to a crystal that really has none."], "caution": "The crystal's structure or ground state is in some doubt; see the notes after the results.", "structure": {"cell": {"a": 5.51, "c": 10.173}, "sites": [["Mn", "2c", "1/3", "2/3", 0.25], ["Sn", "2b", 0, 0, 0], ["V", "2d", "2/3", "1/3", 0.25], ["F", "12i", 0.0049, 0.3569, 0.6395]], "relaxed_in": "r²SCAN+U (U = 1.7 eV on Mn and 1 eV on V)", "starting_structure": "a calculated one from the Alexandria database", "slab": {"atoms": 90, "thickness_A": 17.4, "surface_cell": {"a": 5.51, "b": 13.95, "gamma": 90.0}}}, "values": {"surface_energy_J_per_m2": 0.33, "ionisation_energy_eV": 4.37, "electron_affinity_eV": 2.36, "ionisation_energy_hse06_eV": 4.88, "electron_affinity_hse06_eV": 1.97, "gap_at_face_eV": 1.75, "filled_surface_states_above_valence_top_eV": 0.26, "tensile_surface_stress_averaged_over_directions_N_per_m": 0.5, "outer_atoms_move_out_from_slab_middle_A": {"F": -0.18}, "moment_within_spheres_of_topmost_atoms_μB": {"V": 2.22, "Mn": 4.11}, "their_moment_within_spheres_in_the_crystal_μB": {"V": 2.28, "Mn": 4.27}}, "ground_state": {"method": "r²SCAN+U", "program": "dft", "energy_above_hull_meV_per_atom": 84, "magnetic_order": "ferrimagnetic", "kind_of_order_is_decided_in_this_method": false}, "notes_on_the_results": {"notes": ["The remaining notes are on the crystal's structure and ground state.", "The magnetic order is undecided, since the lowest states are too close to rank with confidence.", "The gap depends on the order: in r²SCAN+U and on the same k-points, another state, with opposed spins and no net moment, has a gap that is 0.11 eV wider."]}, "run_times": {"this_property": ["The learned potential PET-OMat, first guess at the structure, which DFT may not use (18 atoms): 8 s on 4 vCPUs (Intel Xeon).", "The learned potential PET-OMat, screening and relaxations of candidate slabs, 4 runs: from 62 s (at most 96 atoms, 1 face) to 7.0 min (at most 96 atoms, 12 faces) on 16 vCPUs (AMD EPYC), summing to 12 min.", "r²SCAN+U relaxation in a fixed cell, 7 runs (6 k-points, spin-polarised, cell with vacuum): from 43 s (54 atoms, 7 steps) to 3.0 min (72 atoms, 15 steps) on 16 vCPUs (AMD EPYC), summing to 13 min.", "r²SCAN+U single point, 11 runs (spin-polarised): from 18 s (54 atoms, 3 k-points, cell with vacuum) to 2.2 min (90 atoms, 8 k-points, cell with vacuum) on 16 vCPUs, summing to 9.9 min.", "r²SCAN+U single point, 2 runs (18 atoms, spin-polarised): 33 s (48 k-points) and 37 s (56 k-points) on 4 vCPUs (Intel Xeon).", "r²SCAN+U single point with band energies, 3 runs (90 atoms, 8 k-points, bands at 22 k-points, spin-polarised, cell with vacuum): 2.2 to 4.9 min each on 16 vCPUs (AMD EPYC), summing to 12 min.", "r²SCAN+U single point with band energies (18 atoms, 32 k-points, bands at 1 k-point, spin-polarised): 23 s on 4 vCPUs (Intel Xeon).", "HSE06 single point with band energies (18 atoms, 32 k-points, bands at 1 k-point, spin-polarised): 60 s on 16 vCPUs (AMD EPYC).", "HSE06 single point, 3 runs (54 atoms, spin-polarised, cell with vacuum): from 2.8 min (3 k-points) to 4.9 min (6 k-points) on 16 vCPUs (AMD EPYC), summing to 11 min.", "Together these used 16 vCPU-hours.", "These runs were for 4 cuts of its faces together."]}}